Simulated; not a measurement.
{"formula": "MnS", "space_group": "Fm-3m", "property": "relaxed structure and ground state", "method": {"name": "HSEsol", "program": "dft", "in_general": "The crystal is relaxed with density functional theory in a plane-wave PAW code, using HSEsol, a hybrid of PBEsol with a quarter of exact exchange at short range, with spin. DFT starts from a learned potential's guess (PET-MAD or PET-OMat) where that lies near the starting structure, and from the starting structure too where the guess goes far. A few collinear magnetic orders are tried wherever a moment survives, and the relaxation keeps the starting symmetry unless such an order lowers it. All this is at 0 K, for perfectly ordered crystals, without zero-point energy, spin–orbit coupling, a Hubbard U or long-range dispersion forces. Here r²SCAN relaxes each crystal first and searches its magnetic orders. HSEsol then relaxes it again on a coarser k-mesh, and its energy is corrected to the usual mesh by the change that r²SCAN shows between the two. In HSE06, where we tested it, that leaves an error of about 2 meV per atom in an insulator, and up to 20 in a metal. Where both functionals give a crystal no moments and a gap of over 0.15 eV, and r²SCAN shows that the coarser mesh displaces its structure, that is corrected in the same way.", "caveats": ["HSEsol keeps HSE06's screening length, which HSE06's authors chose partly by its agreement with 13 solids' measured band gaps, and this crystal may have been among them."]}, "values": {"volume_Å3_per_atom": 17.09, "density_g_per_cm3": 4.23, "formation_energy_eV_per_atom": -1.196, "band_gap_eV": 2.73, "least_direct_gap_eV": 3.34, "magnetic_order": "antiferromagnetic", "net_spin_moment_μB_per_formula_unit": 0.0, "largest_atomic_spin_moment_μB": 4.39}, "structure": {"cell": {"a": 5.151}, "sites": [["Mn", "4a", 0, 0, 0], ["S", "4b", 0.5, 0.5, 0.5]], "relaxed_in": "HSEsol", "starting_structure": "a measured one from the Crystallography Open Database", "before_relaxation": {"space_group": "Fm-3m", "cell": {"a": 5.224}, "sites": [["Mn", "4a", 0, 0, 0], ["S", "4b", 0.5, 0.5, 0.5]]}}, "measured": ["Measured at an unlisted temperature: a = 5.224 Å (Wyckoff, Crystal Structures, volume 1, 1963; COD 9008675). The relaxed volume is 4.1% smaller."], "notes_on_the_results": {"notes": ["Relaxed MnS: space group Fm-3m, 2 atoms in the primitive cell, 17.09 Å³ per atom, 4.23 g/cm³", "Neighbours: Mn has 6 S at 2.58 Å [MnS₆ octahedron]. S has 6 Mn at 2.58 Å. The shortest Mn–Mn distance is 3.64 Å.", "DFT ends in this structure both from the starting structure and from a learned potential's guess.", "Formation energy: −1.196 eV per atom, from antiferromagnetic δ-Mn (space group Im-3m, not its usual form) and orthorhombic S₈ (space group Fddd).", "Magnetism: antiferromagnetic, with no net moment. Spins are opposed in half of the Mn–Mn pairs at 3.64 Å and in all at 5.15 Å. The spins form alternating (111) layers, 3.0 Å apart. The pairs that S bridges at over 140° are Mn–S–Mn at 5.15 Å (180°), all opposed. The moments within atomic spheres, whose radii are about 0.4 of each atom's shortest bond and so grow with it, are Mn ±4.39 μB. r²SCAN searched the magnetic orders from five collinear starts, and its best with opposed spins was then relaxed in HSEsol, as were parallel spins. In HSEsol it lies 83 meV per Mn below them. In r²SCAN itself, the best order with opposed spins lies 116 meV per Mn below parallel spins.", "This order strains the crystal by up to 0.4%, which is averaged out in the structure above.", "r²SCAN had relaxed the crystal to 17.26 Å³ per atom.", "Band gap (HSEsol): 2.73 eV, indirect. The least direct gap is 3.34 eV. That is in the zone of the magnetic cell, which is twice as large as the crystal's primitive cell and folds its bands. On this structure r²SCAN's gap is 1.67 eV, and its least direct gap is 2.11 eV."]}, "run_times": {"this_calculation": ["r²SCAN single point, 14 runs (spin-polarised): from 1 s (2 atoms, 6×6×6 k-mesh) to 22 s (4 atoms, 864 k-points, light settings) on 4 vCPUs, summing to 2.1 min.", "r²SCAN relaxation, 4 runs (spin-polarised): from 4 s (2 atoms, 1,024 k-points, 2 steps) to 37 s (4 atoms, 108 k-points, 5 steps) on 4 vCPUs (Intel Xeon), summing to 68 s.", "HSEsol single point, 4 runs (spin-polarised): from 4 s (2 atoms, 128 k-points) to 18 s (4 atoms, 64 k-points) on 16 vCPUs, summing to 44 s.", "PBEsol+U single point, 2 runs (spin-polarised): 1 s (4 atoms, 32 k-points) and 1 s (2 atoms, 4×4×4 k-mesh) on 4 vCPUs (AMD EPYC).", "HSEsol relaxation, 2 runs (spin-polarised, 3 steps): 15 s (2 atoms, 128 k-points) and 22 s (4 atoms, 64 k-points) on 16 vCPUs (AMD EPYC).", "r²SCAN single point with band energies, 2 runs (4 atoms, 500 k-points, spin-polarised): 5 s (bands at 8 k-points) and 9 s (bands at 99 k-points) on 4 vCPUs (AMD EPYC).", "HSEsol single point with band energies (4 atoms, 108 k-points, bands at 3 k-points, spin-polarised): 14 s on 16 vCPUs (AMD EPYC).", "Together these used 39 vCPU-minutes."]}}